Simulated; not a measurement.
{"formula": "C12H14N4O8P2", "space_group": "P-1", "property": "relaxed structure and formation energy", "method": {"name": "r²SCAN+rVV10", "program": "dft", "known_error": "On molecular and organic crystals with hydrogen in our tests, none with a Hubbard U, it put 14 formation energies 0.1 eV per atom below their measured enthalpies, and made volumes 5% too small, on average. Its competing phases and elements may have used any of our builds. Put on one zero, their energies agreed within 0.13 meV per atom in nine of ten, but about one magnetic run in fifty ended in another state."}, "notes": ["The hull is built from a list of measured and predicted phases of these elements, in the same method. Most of those were relaxed by a learned potential and then loosely by DFT, which in a few left the potential's cell as it was.", "The formation energy leaves out zero-point energy, which matters with so much hydrogen, and in our tests those of compounds rich in N–H bonds lay 0.06 to 0.19 eV per atom below their measured enthalpies.", "The cohesive energy is relative to free atoms, and not to free molecules.", "An organic compound can lie far above the hull and still keep, since its bonds change only over high barriers.", "The groups are judged by their atoms' distances, and leave out bonds to metals.", "A label such as C1 counts that element's sites, in the structure's order.", "The formation energy is relative to graphite, H₂ molecules, black P (measured enthalpies usually start from red P or else from white P, which lies higher), O₂ molecules and N₂ molecules.", "Our list of phases has no other structure of this formula, so none was compared.", "In a crystal of molecules, the gap in r²SCAN+rVV10 was typically 35 to 45% narrower than by G₀W₀ in our tests."], "values": {"formation_energy_eV_per_atom": -0.595, "energy_above_hull_meV_per_atom": 218, "cohesive_energy_eV_per_atom": 4.95, "band_gap_eV": 3.22, "gap_is_direct": false, "least_direct_gap_eV": 3.24, "density_g_per_cm3": 1.68, "volume_Å3_per_atom": 10.0, "magnetic_order": "none", "covalent_groups_of_non_metals_per_formula_unit": {"C6H5N2": 1, "C6H4N2": 1, "H2PO4": 1, "H3PO4": 1}, "dimensions_of_bonding": 0, "is_polar": false, "nearest_neighbours_Å": {"H–O": 1.01, "H–N": 1.04, "C–H": 1.08, "C–N": 1.15, "C–C": 1.38, "P–O": 1.49}, "neighbours": {"C1 and C11": "1 N at 1.15 Å and 1 C at 1.43 Å (N–C–C 178 to 180°)", "C2, C3, C10 and C12": "1 H at 1.08 Å, 1 N at 1.34 Å and 1 C at 1.38 to 1.39 Å (N–C–C 119 to 123°)", "C4, C6, C7 and C9": "1 H at 1.08 Å and 2 C at 1.38 to 1.40 Å (C–C–C 118°)", "C5 and C8": "3 C at 1.39 to 1.43 Å", "H1, H2, H3, H6, H9, H11, H12 and H14": "1 C at 1.08 Å", "H4, H5 and H10": "1 O at 1.01 to 1.02 Å, facing 1 O at 1.53 to 1.54 Å (O–H···O 175 to 177°)", "H7": "1 O at 1.03 Å, facing 1 O at 1.47 Å (O–H···O 178°)", "H8": "1 O at 1.03 Å, facing 1 N at 1.61 Å (O–H···N 176°)", "H13": "1 N at 1.04 Å, facing 1 O at 1.73 Å (N–H···O 149°)", "P1 and P2": "4 O at 1.49 to 1.57 Å", "O1 and O8": "1 P at 1.49 to 1.51 Å", "O2, O3, O4, O6 and O7": "1 H at 1.01 to 1.03 Å and 1 P at 1.56 to 1.57 Å", "O5": "1 H at 1.47 Å (bonded to another atom) and 1 P at 1.52 Å", "N1": "2 C at 1.34 Å (119° apart)", "N2 and N3": "1 C at 1.15 Å", "N4": "1 H at 1.04 Å and 2 C at 1.34 Å (C–N–C 123°)"}, "lowest_mixture_of_other_formulas": [{"formula": "NH4H2PO4", "space_group": "Fdd2", "share_of_atoms": 0.4, "formation_energy_eV_per_atom": -1.296, "structure_is_from": "the Materials Project"}, {"formula": "C", "share_of_atoms": 0.3}, {"formula": "(NH4)2HPO4", "space_group": "P2_1/c", "share_of_atoms": 0.267, "formation_energy_eV_per_atom": -1.097, "structure_is_from": "the Materials Project"}, {"formula": "N2", "space_group": "P4_2/mnm", "share_of_atoms": 0.033, "formation_energy_eV_per_atom": -0.047, "structure_is_from": "the Materials Project"}], "energy_above_that_mixture_meV_per_atom": 218}, "structure": {"cell": {"a": 8.043, "b": 8.714, "c": 11.874, "alpha": 81.7, "beta": 80.69, "gamma": 78.82}, "sites": [["C", "2i", -0.0019, 0.1289, 0.223], ["C", "2i", 0.0012, 0.242, 0.4877], ["C", "2i", 0.0942, 0.4485, 0.3657], ["C", "2i", 0.1613, 0.1885, 0.5212], ["C", "2i", 0.1685, 0.1605, 0.1974], ["C", "2i", 0.2021, 0.2944, 0.124], ["C", "2i", 0.2594, 0.4048, 0.3935], ["C", "2i", 0.2926, 0.272, 0.4728], ["C", "2i", 0.3007, 0.056, 0.2452], ["C", "2i", 0.3687, 0.3194, 0.0998], ["C", "2i", 0.4597, 0.219, 0.5044], ["C", "2i", 0.4647, 0.0873, 0.2172], ["H", "2i", 0.1063, 0.817, 0.4776], ["H", "2i", 0.0626, 0.551, 0.3044], ["H", "2i", 0.102, 0.3769, 0.0866], ["H", "2i", 0.1491, 0.0342, 0.9822], ["H", "2i", 0.1648, 0.2285, 0.8241], ["H", "2i", 0.1841, 0.0858, 0.5835], ["H", "2i", 0.1948, 0.572, 0.9078], ["H", "2i", 0.2185, 0.5628, 0.626], ["H", "2i", 0.2778, 0.9509, 0.3013], ["H", "2i", 0.3312, 0.6888, 0.1865], ["H", "2i", 0.359, 0.4715, 0.355], ["H", "2i", 0.4065, 0.4193, 0.0436], ["H", "2i", 0.3844, 0.7596, 0.882], ["H", "2i", 0.4246, 0.9886, 0.7522], ["P", "2i", 0.1565, 0.7886, 0.0626], ["P", "2i", 0.3158, 0.4158, 0.7755], ["O", "2i", 0.0366, 0.1784, 0.9278], ["O", "2i", 0.1625, 0.5026, 0.8548], ["O", "2i", 0.2057, 0.7364, 0.1868], ["O", "2i", 0.2307, 0.9441, 0.0182], ["O", "2i", 0.2473, 0.6661, 0.9842], ["O", "2i", 0.2532, 0.2621, 0.7587], ["O", "2i", 0.3333, 0.5134, 0.6545], ["O", "2i", 0.4807, 0.3905, 0.8227], ["N", "2i", 0.0319, 0.6306, 0.5885], ["N", "2i", 0.1399, 0.8968, 0.7566], ["N", "2i", 0.4055, 0.8278, 0.4701], ["N", "2i", 0.4926, 0.2168, 0.1464]], "relaxed_in": "r²SCAN+rVV10", "before_relaxation": {"source": "a measured one from the Crystallography Open Database", "space_group": "P-1", "cell": {"a": 8.104, "b": 8.887, "c": 12.161, "alpha": 81.49, "beta": 82.01, "gamma": 79.13}, "sites": [["C", "2i", 0.0079, 0.1201, 0.2316], ["C", "2i", 0.0114, 0.2531, 0.4823], ["C", "2i", 0.106, 0.455, 0.3646], ["C", "2i", 0.1693, 0.1989, 0.5172], ["C", "2i", 0.1772, 0.1561, 0.2014], ["C", "2i", 0.2004, 0.291, 0.1318], ["C", "2i", 0.2695, 0.4093, 0.3941], ["C", "2i", 0.3002, 0.2791, 0.4717], ["C", "2i", 0.3149, 0.0539, 0.2408], ["C", "2i", 0.3628, 0.3198, 0.1026], ["C", "2i", 0.4683, 0.2248, 0.5053], ["C", "2i", 0.4744, 0.0887, 0.2079], ["H", "2i", 0.0784, 0.801, 0.4873], ["H", "2i", 0.0834, 0.5442, 0.3117], ["H", "2i", 0.1068, 0.3615, 0.1051], ["H", "2i", 0.1635, 0.0162, 0.9902], ["H", "2i", 0.1813, 0.2401, 0.8206], ["H", "2i", 0.1882, 0.1097, 0.5706], ["H", "2i", 0.1963, 0.5539, 0.8984], ["H", "2i", 0.2317, 0.5444, 0.6412], ["H", "2i", 0.2992, 0.9623, 0.2893], ["H", "2i", 0.3149, 0.7034, 0.1716], ["H", "2i", 0.3571, 0.4653, 0.3622], ["H", "2i", 0.3822, 0.4114, 0.0553], ["H", "2i", 0.4049, 0.7582, 0.8897], ["H", "2i", 0.4294, 0.9798, 0.7671], ["P", "2i", 0.1569, 0.7911, 0.0592], ["P", "2i", 0.3111, 0.4164, 0.7825], ["O", "2i", 0.0337, 0.1778, 0.9301], ["O", "2i", 0.1628, 0.5012, 0.859], ["O", "2i", 0.2124, 0.7335, 0.1786], ["O", "2i", 0.2288, 0.9444, 0.0195], ["O", "2i", 0.2433, 0.677, 0.9791], ["O", "2i", 0.2497, 0.2655, 0.7681], ["O", "2i", 0.3235, 0.5104, 0.6643], ["O", "2i", 0.4763, 0.3933, 0.8271], ["N", "2i", 0.021, 0.6207, 0.5929], ["N", "2i", 0.1253, 0.9082, 0.7449], ["N", "2i", 0.3994, 0.821, 0.4685], ["N", "2i", 0.4933, 0.2194, 0.1406]]}}, "measured": ["Measured at 173 K: a = 8.104 Å, b = 8.887 Å, c = 12.161 Å, α = 81.49°, β = 82.01° and γ = 79.13° (Wang, Acta Crystallographica E, 2012; COD 2235115). The relaxed volume is 5.3% smaller. In the measured cell, the relaxed fractional coordinates put every atom but H within 0.21 Å of its measured place, and every H within 0.30 Å. A measured place of H is often rough, above all where it was found with X-rays, which hardly see H and put it too near the atom that it is bonded to."], "notes_on_the_results": {"notes": ["DFT reaches this structure both by itself and after a learned potential has taken the relaxation's first steps. No distortion of lower symmetry was looked for, except any that an order of spins or orbitals brings, so the crystal may be unstable against one.", "Its volume ends 5% smaller than in the measured structure from which it began. The calculation leaves out thermal and zero-point expansion.", "The strongest bonds, judged by their lengths, form separate C₆H₅N₂, C₆H₄N₂, H₃PO₄ and H₂PO₄ groups, and the shortest contact between those is H–O at 1.47 Å. Between atoms other than H it is O–O at 2.49 Å.", "No moments survive from a start with parallel spins.", "The band gap is indirect, from the zone-boundary point k = (0, 0.5, 0) to the zone-boundary point k = (0.5, 0, 0.5). The least direct gap lies at the zone-boundary point k = (0, 0.5, 0). Here k is in the reciprocal axes of the conventional cell."]}, "run_times": {"relaxation_and_ground_state": ["The learned potential PET-MAD, first guess at the structure, which DFT may not use (80 atoms): 67 s on 4 vCPUs (AMD EPYC).", "r²SCAN+rVV10 single point, 2 runs (80 atoms, 12 k-points, spin-polarised): 36 to 42 s each on 16 vCPUs (Intel Xeon).", "r²SCAN+rVV10 relaxation, 4 runs (80 atoms): from 23 s (18 k-points, 2 steps) to 60 s (12 k-points, 15 steps) on 16 vCPUs (Intel Xeon), summing to 2.7 min.", "r²SCAN+rVV10 single point with band energies, 2 runs (80 atoms, 18 k-points): 35 s (bands at 45 k-points) and 73 s (bands at 95 k-points) on 16 vCPUs (AMD EPYC).", "Together these used 97 vCPU-minutes."]}}